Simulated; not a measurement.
{"formula": "MgHf2Pt3", "space_group": "Imma", "property": "Bader charges", "method": {"name": "r²SCAN, with Bader's analysis of the density", "program": "our DFT code", "known_error": "In our tests on over 100 crystals, our DFT code's and VASP's mean charges of an element differed by 0.01 e in the median, and by about 0.3 e at most, in perchlorates, where our DFT code's match a calculation with all the electrons."}, "notes": ["Sites are numbered by element in the order of the structure's list, and are given only where an element's atoms differ by 0.05 e or more.", "A Bader charge is not an oxidation state: in a salt it's usually smaller, and in an alloy it also counts how the atoms share the space.", "Our own script averages the atoms' charges, and gives any maximum of the density on a bond between two like atoms of a non-metal or metalloid to those atoms.", "Electrons between the atoms, as in an electride, count as an atom's unless the density has a maximum there.", "The values leave out spin–orbit coupling."], "structure": {"cell": {"a": 4.615, "b": 6.763, "c": 13.796}, "sites": [["Mg", "4e", 0, 0.25, 0.1761], ["Hf", "4e", 0, 0.25, 0.4889], ["Hf", "4e", 0, 0.25, 0.8347], ["Pt", "4a", 0, 0, 0], ["Pt", "8h", 0, 0.0291, 0.6574]], "relaxed_in": "r²SCAN", "starting_structure": "a calculated one from the Alexandria database"}, "values": {"mean_charges_e": {"Mg": 1.61, "Hf": 1.89, "Pt": -1.8}, "charges_of_unlike_sites_e": {"Pt1": -1.72, "Pt2": -1.84}, "mean_basin_volumes_Å3": {"Mg": 6.0, "Hf": 12.4, "Pt": 25.6}}, "ground_state": {"method": "r²SCAN", "program": "our DFT code", "energy_above_hull_meV_per_atom": 78, "magnetic_order": "none"}, "run_times": {"this_property": ["Our DFT code, r²SCAN single point with Bader charges (12 atoms, 432 k-points): 21 s on 16 vCPUs (Intel Xeon)."]}}